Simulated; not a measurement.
{"formula": "Sc3TaRh4", "space_group": "P4/mmm", "property": "orbital make-up of the electronic states", "method": {"name": "r²SCAN, with Löwdin's projections of the states", "program": "our DFT code", "known_error": "In our tests on 61 crystals, our DFT code and VASP agreed within 0.05 eV on a centre and 1 point on a share nine times in ten, but another choice of orbitals often changes a share by 10 to 60% of itself, and typically moves a centre by 0.1 eV, or by 0.3 for an early metal's d and 0.7 for a metal's p."}, "notes": ["Our DFT code projects the states on free atoms' orbitals, made orthogonal by Löwdin's method, and our own script averages over energy, so counts and shares are approximate.", "A shell's centre is the mean energy of the middle 80% of its filled states, over all its element's atoms, and its marks are the means around their 10% and 90% points. Its count includes its share of the bonds, so a formally empty shell has one too.", "Energies are from the Fermi level, and states are counted down to −12 eV, or −17 for Sc 3d and Ta 5d. A shell may have gaps between its marks, so its centre is a mean and needn't be a level. Weight in a distant band can pull a mark far out, and the centre too.", "Densities of states are of both spins, and are converged to about 5%, except beside narrow peaks and in dips. Those at the Fermi level are averaged over about 0.1 eV, so beside a steep edge they take in its tail.", "The rest of the states lies in shells that aren't named, such as most elements' outer s, or in no orbital, as between the atoms. Most metals' empty p shells aren't projected on, so their neighbours' counts and shares take in part of that weight.", "The d shell of Sc is wide enough to take in part of the neighbours' states, so its weight in the filled states and at the Fermi level can be too high.", "These states are calculated without spin–orbit coupling, which would split Ta 5d."], "values": {"filled_shells": {"Sc 3d": {"electrons_per_atom": 1.8, "centre_eV": -2.72, "lower_mark_eV": -4.3, "upper_mark_eV": -0.6}, "Ta 5d": {"electrons_per_atom": 3.8, "centre_eV": -3.43, "lower_mark_eV": -5.3, "upper_mark_eV": -0.4}, "Rh 4d": {"electrons_per_atom": 8.4, "centre_eV": -3.14, "lower_mark_eV": -4.6, "upper_mark_eV": -1.7}}, "states_at_the_fermi_level_per_eV_per_atom": 0.58, "mean_states_per_eV_per_atom_in_ranges_from_the_fermi_level": {"−1.5 to 0 eV": 0.43, "−0.3 to 0 eV": 0.57, "0 to 0.3 eV": 0.67, "0 to 1.5 eV": 0.95}, "shares_at_the_fermi_level_percent": {"Rh 4d": 39, "Ta 5d": 27, "Sc 3d": 19, "the rest": 15}, "states_at_the_fermi_level_per_eV_per_atom_of_its_element": {"Sc 3d": 0.29, "Ta 5d": 1.25, "Rh 4d": 0.45}}, "structure": {"cell": {"a": 3.131, "c": 13.412}, "sites": [["Sc", "1a", 0, 0, 0], ["Sc", "2g", 0, 0, 0.248], ["Ta", "1b", 0, 0, 0.5], ["Rh", "2h", 0.5, 0.5, 0.1256], ["Rh", "2h", 0.5, 0.5, 0.3814]], "relaxed_in": "r²SCAN", "starting_structure": "a calculated one from the Alexandria database"}, "ground_state": {"method": "r²SCAN", "program": "our DFT code", "energy_above_hull_meV_per_atom": 58, "magnetic_order": "none"}, "notes_on_the_results": {"notes": ["Within 1.5 eV of the Fermi level the density of states, per eV and atom and averaged over about 0.1 eV, is highest (1.51) at the upper end of that range. Within 1.5 eV of the Fermi level it is lowest (0.30) at −0.90 eV."]}, "run_times": {"this_property": ["Our DFT code, r²SCAN single point with density of states (8 atoms, 363 k-points, 2,205-point k-mesh for the density of states): 14 s on 16 vCPUs (AMD EPYC)."]}}